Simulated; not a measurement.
{"formula": "NiPt3Ag2", "space_group": "P-3m1", "property": "orbital make-up of the electronic states", "method": {"name": "r²SCAN, with Löwdin's projections of the states", "program": "our DFT code", "known_error": "In our tests on 61 crystals, our DFT code and VASP agreed within 0.05 eV on a centre and 1 point on a share nine times in ten, but another choice of orbitals often changes a share by 10 to 60% of itself, and typically moves a centre by 0.1 eV, or by 0.3 for an early metal's d and 0.7 for a metal's p."}, "notes": ["Our DFT code projects the states on free atoms' orbitals, made orthogonal by Löwdin's method, and our own script averages over energy, so counts and shares are approximate.", "A shell's centre is the mean energy of the middle 80% of its filled states, over all its element's atoms, and its marks are the means around their 10% and 90% points. Its count includes its share of the bonds, so a formally empty shell has one too.", "Energies are from the Fermi level, and states are counted down to −12 eV. A shell may have gaps between its marks, so its centre is a mean and needn't be a level. Weight in a distant band can pull a mark far out, and the centre too.", "Densities of states are of both spins, and are converged to about 5%, except beside narrow peaks and in dips. Those at the Fermi level are averaged over about 0.1 eV, so beside a steep edge they take in its tail.", "The rest of the states lies in shells that aren't named, such as most elements' outer s, or in no orbital, as between the atoms. Most metals' empty p shells aren't projected on, so their neighbours' counts and shares take in part of that weight.", "These states are calculated without spin–orbit coupling, which would split Pt 5d.", "The remaining notes are on the crystal's structure and ground state.", "r²SCAN can give a metal moments that are too large, or that the real one lacks, and can choose the wrong order."], "caution": "The crystal's structure or ground state is in some doubt; see the notes after the results.", "structure": {"cell": {"a": 2.775, "c": 13.675}, "sites": [["Ni", "1a", 0, 0, 0], ["Pt", "1b", 0, 0, 0.5], ["Pt", "2d", "1/3", "2/3", 0.1485], ["Ag", "2d", "1/3", "2/3", 0.6744]], "relaxed_in": "r²SCAN", "starting_structure": "a calculated one from the Open Quantum Materials Database"}, "values": {"filled_shells": {"Ni 3d": {"electrons_per_atom": 8.6, "centre_eV": -2.48, "lower_mark_eV": -4.7, "upper_mark_eV": -1.0}, "Pt 5d": {"electrons_per_atom": 9.1, "centre_eV": -3.27, "lower_mark_eV": -5.8, "upper_mark_eV": -1.0}, "Ag 4d": {"electrons_per_atom": 9.8, "centre_eV": -4.72, "lower_mark_eV": -6.3, "upper_mark_eV": -2.7}}, "states_at_the_fermi_level_per_eV_per_atom": 0.56, "mean_states_per_eV_per_atom_in_ranges_from_the_fermi_level": {"−1.5 to 0 eV": 0.96, "−0.3 to 0 eV": 0.49, "0 to 0.3 eV": 0.73, "0 to 1.5 eV": 0.46}, "shares_at_the_fermi_level_percent": {"Pt 5d": 55, "Ni 3d": 22, "Ag 4d": 3, "the rest": 20}, "states_at_the_fermi_level_per_eV_per_atom_of_its_element": {"Ni 3d": 0.76, "Pt 5d": 0.62, "Ag 4d": 0.053}}, "ground_state": {"method": "r²SCAN", "program": "our DFT code", "energy_above_hull_meV_per_atom": 15, "magnetic_order": "ferromagnetic", "kind_of_order_is_decided_in_this_method": false}, "notes_on_the_results": {"notes": ["Within 1.5 eV of the Fermi level the density of states, per eV and atom and averaged over about 0.1 eV, is highest (1.73) at −1.40 eV. Within 1.5 eV of the Fermi level it is lowest (0.30) at the upper end of that range.", "The remaining notes are on the crystal's structure and ground state.", "The magnetic order is undecided, since the lowest states are too close to rank with confidence."]}, "run_times": {"this_property": ["Our DFT code, r²SCAN single point with density of states (6 atoms, 675 k-points, 3,645-point k-mesh for the density of states, spin-polarised): 31 s on 16 vCPUs (AMD EPYC)."]}}